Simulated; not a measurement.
{"material": "amorphous Ta₇₉Ti₂₁ oxide", "family": "optical oxide films and glasses", "design": {"base": "Ta", "second": "Ti", "second_percent": 21, "third": null, "third_percent": 0, "fourth": null, "fourth_percent": 0}, "nominal_atomic_percent": {"O": 70.54, "Ta": 23.27, "Ti": 6.19}, "method": "One cell of this glass, which learned potentials quenched from the melt and DFT then relaxed. One cell's values scatter about the glass's. Springs kept the hot anions from pairing. So fast a quench leaves more disorder than a real glass has, and the composition may really crystallise or unmix. VASP then calculated the cells in r²SCAN+rVV10 at one k-point, without spin. A cell counts as relaxed if no force is over 0.15 eV/Å. A learned potential proposes how the ions follow a strain or a field, and directions in which it slides are pinned. That can leave one cell's modulus a fifth too high. The moduli are Voigt's averages, an upper bound. Neighbours are counted within 1.32 times the cation's usual distance to its three nearest anions, and their means are over the cations. The mean bond length averages each kind of bond's median. The formation energy is from the elements' crystals and molecules, whose runs had their own cutoff and k-meshes, with no correction. The electrons' responses are plain r²SCAN's. The spectrum is of independent electrons on a finer mesh, with the empty bands raised by HSE06's shift. Tauc's line is fitted where α is 30,000 to 200,000 per cm, and no gap is given where it ends well below the cells' lowest transitions. The index is at 633 nm, from ε∞ in a finite field, with that spectrum's dispersion.", "check_against_measurements": {"summary": "Against measurements on dense films and bulk glasses of oxides and oxynitrides, this method's mean error, and its root-mean-square error in a change, were: density 1% low and 5% (45 cases); Young's modulus 18% low and 21% (29 cases); index 1% high and 3% (34 cases); dielectric constant κ 3% low and 37% (76 cases); Tauc gap 13% low and 23% (31 cases, and 1 with no value). Over amorphous materials of all sorts, they were 1% high and 2% for 50 bond lengths, and 1% high and 13% for 53 coordination numbers. No formation energy or thermal conductivity was compared.", "properties": {"density": {"bar": "met", "least_change_taken_as_resolved": "12%"}, "Young's modulus": {"bar": "missed, with an error in a change of 21% (23% among films), against a bar of 11% and 64% for predicting no change", "least_change_taken_as_resolved": "26%"}, "refractive index": {"bar": "missed, with an error in a change of 4.1% among films, against a bar of 3.5% and 19% for predicting no change", "least_change_taken_as_resolved": "7%"}, "dielectric constant κ": {"bar": "missed, with an error in a change of 37% (45% among films), against a bar of 15% and 90% for predicting no change", "least_change_taken_as_resolved": "57%"}, "Tauc gap": {"bar": "missed, with an error in a change of 23%, against a bar of 9% and 39% for predicting no change", "least_change_taken_as_resolved": "26%"}, "mean bond length": {"bar": "missed, with an error in a change of 2.7% among films, against a bar of 2% and 22% for predicting no change", "least_change_taken_as_resolved": "4%"}, "mean coordination number": {"bar": "missed, with an error in a change of 13% (15% among films), against a bar of 10% and 69% for predicting no change", "least_change_taken_as_resolved": "17%"}}}, "atoms_in_the_cell": {"O": 72, "Ta": 24, "Ti": 6}, "density_g_per_cm3": 6.277, "youngs_modulus_gpa": 75.553, "mean_coordination": 5.333, "mean_bond_length_angstrom": 1.919, "formation_energy_ev_per_atom": -3.032, "static_dielectric_constant": 15.685, "refractive_index": 2.041, "tauc_gap_ev": 4.552, "bulk_modulus_gpa": 45.84, "shear_modulus_gpa": 30.831, "electronic_dielectric_constant": 3.994, "hse06_gap_between_levels_at_gamma_ev": 4.488, "failures": [], "structure_from_the_learned_potential": {"cubic_cell_side_angstrom": 11.566, "positions_angstrom": {"O": [[7.547, 0.365, 5.57], [1.167, 9.969, 3.602], [3.668, 6.522, 1.317], [1.437, 0.516, 1.796], [9.928, 5.191, 9.426], [11.219, 10.827, 8.694], [0.592, 1.294, 4.347], [6.774, 9.815, 6.827], [9.38, 5.54, 2.762], [8.529, 5.434, 11.48], [6.827, 2.207, 7.153], [1.518, 7.57, 5.711], [10.983, 6.525, 0.818], [11.299, 4.757, 5.907], [3.94, 8.721, 6.012], [3.629, 6.109, 6.136], [3.793, 6.411, 8.582], [0.608, 4.834, 10.466], [8.156, 5.109, 7.022], [5.695, 4.765, 8.281], [9.743, 8.354, 2.641], [8.382, 10.375, 3.717], [3.059, 10.785, 5.011], [3.399, 4.741, 4.031], [3.213, 1.725, 3.892], [2.656, 9.456, 0.443], [5.57, 9.515, 4.141], [4.979, 7.959, 10.233], [3.69, 2.918, 6.3], [10.704, 3.327, 3.745], [6.464, 11.451, 2.167], [8.008, 2.958, 10.231], [3.575, 11.015, 2.371], [2.724, 4.219, 8.208], [6.528, 0.81, 9.464], [2.314, 7.133, 10.629], [1.067, 10.001, 6.315], [7.506, 7.838, 4.881], [10.233, 7.15, 7.446], [8.774, 1.637, 3.031], [3.045, 7.797, 3.477], [3.362, 4.569, 10.731], [5.882, 7.257, 7.254], [10.153, 1.903, 8.815], [10.48, 7.256, 4.747], [7.639, 6.996, 9.169], [5.464, 2.875, 11.353], [10.231, 3.65, 0.967], [0.972, 2.727, 6.62], [9.816, 0.569, 10.85], [1.119, 2.147, 9.344], [0.817, 6.223, 3.191], [8.459, 11.561, 8.178], [7.509, 3.574, 1.572], [3.106, 1.816, 0.215], [1.232, 11.483, 10.854], [2.188, 0.432, 7.548], [4.872, 11.334, 7.353], [3.928, 1.896, 8.974], [2.215, 4.38, 1.667], [2.864, 9.132, 8.162], [4.695, 3.435, 2.294], [5.964, 5.492, 10.798], [1.299, 6.47, 7.938], [9.313, 2.811, 6.123], [5.661, 4.192, 5.557], [10.695, 0.736, 6.169], [7.962, 3.917, 4.247], [5.218, 8.753, 1.233], [6.016, 1.842, 4.112], [9.778, 9.543, 5.956], [4.337, 11.318, 11.16]], "Ta": [[7.173, 4.125, 11.397], [2.291, 2.323, 7.881], [9.125, 3.64, 2.709], [11.071, 2.597, 5.45], [3.574, 3.509, 0.728], [11.511, 6.52, 6.225], [4.488, 3.014, 4.171], [5.789, 6.554, 9.209], [2.623, 5.941, 2.858], [11.43, 0.731, 9.84], [4.318, 4.646, 7.006], [6.834, 0.276, 7.319], [2.111, 5.551, 9.656], [11.01, 10.656, 6.819], [7.58, 3.634, 6.068], [4.955, 1.311, 10.354], [5.967, 8.513, 5.901], [9.058, 8.758, 4.358], [7.467, 0.57, 3.684], [5.179, 10.116, 2.452], [3.722, 7.989, 0.105], [10.429, 5.088, 11.36], [3.217, 10.556, 6.964], [1.892, 0.262, 3.574]], "Ti": [[8.679, 1.32, 9.59], [2.577, 11.357, 0.494], [10.654, 6.76, 2.674], [8.979, 6.126, 8.306], [2.26, 8.959, 4.606], [2.854, 7.43, 7.288]]}}, "structure_relaxed_by_dft": {"cubic_cell_side_angstrom": 11.522, "positions_angstrom": {"O": [[7.538, 0.421, 5.54], [1.139, 9.918, 3.565], [3.648, 6.426, 1.304], [1.384, 0.509, 1.756], [9.862, 5.127, 9.362], [11.143, 10.751, 8.69], [0.511, 1.263, 4.299], [6.776, 9.81, 6.733], [9.317, 5.539, 2.74], [8.487, 5.444, 11.437], [6.813, 2.223, 7.166], [1.539, 7.498, 5.671], [10.958, 6.511, 0.769], [11.232, 4.727, 5.943], [3.898, 8.692, 5.92], [3.732, 6.104, 6.092], [3.812, 6.334, 8.551], [0.588, 4.802, 10.401], [8.153, 5.175, 6.933], [5.776, 4.77, 8.252], [9.718, 8.334, 2.61], [8.322, 10.322, 3.681], [3.012, 10.771, 4.979], [3.32, 4.695, 4.083], [3.138, 1.746, 3.893], [2.607, 9.384, 0.514], [5.555, 9.614, 4.128], [4.949, 7.976, 10.21], [3.741, 2.869, 6.323], [10.679, 3.374, 3.744], [6.462, 11.452, 2.078], [7.963, 2.965, 10.183], [3.547, 11.014, 2.383], [2.741, 4.183, 8.181], [6.495, 0.778, 9.44], [2.302, 7.108, 10.582], [1.058, 9.908, 6.301], [7.433, 7.778, 4.818], [10.244, 7.19, 7.466], [8.781, 1.632, 3.016], [3.025, 7.745, 3.432], [3.329, 4.526, 10.691], [5.842, 7.335, 7.28], [10.112, 1.894, 8.772], [10.423, 7.234, 4.744], [7.636, 7.002, 9.157], [5.45, 2.863, 11.327], [10.193, 3.608, 0.951], [1.049, 2.716, 6.524], [9.782, 0.585, 10.823], [1.105, 2.163, 9.295], [0.786, 6.184, 3.19], [8.435, 11.5, 8.162], [7.465, 3.565, 1.573], [3.125, 1.778, 0.258], [1.277, 11.42, 10.753], [2.134, 0.396, 7.544], [4.842, 11.305, 7.295], [3.899, 1.828, 8.987], [2.164, 4.31, 1.681], [2.908, 9.049, 8.106], [4.68, 3.475, 2.323], [5.905, 5.503, 10.788], [1.333, 6.421, 7.886], [9.279, 2.803, 6.118], [5.648, 4.172, 5.535], [10.707, 0.747, 6.218], [7.931, 3.9, 4.226], [5.188, 8.69, 1.269], [5.956, 1.799, 4.071], [9.703, 9.524, 5.912], [4.359, 11.219, 11.201]], "Ta": [[7.129, 4.128, 11.359], [2.307, 2.292, 7.843], [9.097, 3.62, 2.692], [11.041, 2.604, 5.436], [3.569, 3.495, 0.75], [11.467, 6.5, 6.215], [4.458, 2.998, 4.195], [5.785, 6.582, 9.199], [2.587, 5.869, 2.858], [11.39, 0.726, 9.798], [4.348, 4.632, 7.038], [6.809, 0.289, 7.291], [2.102, 5.527, 9.61], [10.954, 10.59, 6.813], [7.566, 3.646, 6.054], [4.939, 1.272, 10.372], [5.932, 8.504, 5.836], [9.007, 8.7, 4.328], [7.45, 0.563, 3.648], [5.169, 10.134, 2.405], [3.704, 7.942, 0.141], [10.378, 5.052, 11.298], [3.185, 10.51, 6.915], [1.852, 0.27, 3.544]], "Ti": [[8.641, 1.32, 9.56], [2.553, 11.292, 0.502], [10.605, 6.738, 2.606], [8.964, 6.139, 8.265], [2.237, 8.909, 4.554], [2.892, 7.382, 7.21]]}}, "run_times": ["melt and quench on the learned potential PET-MAD-S 1.6 (with VASP's single points, to correct its pressure), 6 runs (98 to 102 atoms): 7,292 to 9,038 s each on 4 vCPUs (AMD EPYC).", "r²SCAN+rVV10 relaxation in VASP, 6 runs (98 to 102 atoms): 501 to 6,377 s each on 16 vCPUs (AMD EPYC, Intel Xeon).", "r²SCAN response to a field in VASP, 4 runs (98 to 102 atoms): 1,270 to 2,532 s each on 16 vCPUs (AMD EPYC, Intel Xeon).", "r²SCAN+rVV10 force constants in VASP, 4 runs (98 to 102 atoms): 548 to 680 s each on 16 vCPUs (AMD EPYC, Intel Xeon).", "r²SCAN+rVV10 elastic constants in VASP, 6 runs (98 to 102 atoms): 1,158 to 1,487 s each on 16 vCPUs (AMD EPYC, Intel Xeon).", "HSE06 levels in VASP, 4 runs (98 to 102 atoms): 323 to 544 s each on 16 vCPUs (AMD EPYC).", "r²SCAN optical spectrum in VASP, 4 runs (98 to 102 atoms): 634 to 1,005 s each on 16 vCPUs (AMD EPYC, Intel Xeon).", "r²SCAN response to a field in VASP (again, by damped steps, as the Born charges had missed their sum rule), 2 runs (102 atoms): 4,344 to 5,020 s each on 16 vCPUs (AMD EPYC)."]}